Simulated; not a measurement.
{"formula": "Pd5Au2Zn", "space_group": "I4/mmm", "property": "Mössbauer parameters", "of": {"nucleus": "197Au"}, "method": {"name": "r²SCAN", "program": "dft", "known_error": "Those of linear gold(I) were 11 to 38% too small, and those of square-planar gold(III) up to 1.9 mm/s off, most of all where the measured one is near zero."}, "notes": ["Spin–orbit coupling is left out, which can move the gradients at and beside Au. In our tests it moved some heavy elements' by next to nothing, and Bi's in Bi₂Se₃ by over half."], "caution": "The crystal's structure or ground state is in some doubt; see the notes after the results.", "values": {"sites": {"Au": {"isomer_shift_mm_per_s": null, "quadrupole_splitting_mm_per_s": 0.97, "Vzz_1e21_V_per_m2": 8.89, "asymmetry": 0.43, "Vzz_axis": "at right angles to c (towards a neighbouring Zn)"}}}, "structure": {"cell": {"a": 5.579, "c": 7.886}, "sites": [["Pd", "2a", 0, 0, 0], ["Pd", "8f", 0.25, 0.25, 0.25], ["Au", "4c", 0, 0.5, 0], ["Zn", "2b", 0, 0, 0.5]], "relaxed_in": "r²SCAN", "starting_structure": "a calculated one from the Alexandria database"}, "ground_state": {"method": "r²SCAN", "program": "dft", "energy_above_hull_meV_per_atom": 26, "magnetic_order": "none"}, "notes_on_the_results": {"notes": ["The parameters are for atoms at rest. Velocities are for the γ ray of 77.3 keV. The splitting has the sign of eQVzz, for the ground level's tabulated quadrupole moment Q of +547 mb (Stone, IAEA, INDC(NDS)-0833, 2021).", "At Au the isomer shift comes out as +1.23 mm/s.", "By Löwdin's projections in the DFT code, Au's d orbitals hold 9.73 electrons, and dxy + dx²−y² − (dxz + dyz)/2 − dz² is −0.01, with z along the axis of Vzz. These counts move charge from anions to cations, so they compare only between sites with like neighbours, and to about 0.03 electron. A positive imbalance makes Vzz more positive, but uneven p orbitals, which aren't counted, often outweigh it.", "The isomer shift is against a source in Pt, from the density at the nucleus by a straight line that is fitted to the measured shifts of 12 sites. It misses those by nearly a fifth of their range, so the shift isn't given as a value.", "The remaining notes are on the crystal's structure and ground state.", "Another structure of this formula, one from Alexandria in space group Pbam, lies 11 meV per atom below the crystal."]}, "run_times": {"this_property": ["r²SCAN single point with electric field gradients (8 atoms, 15×15×15 k-mesh): 1.8 min on 4 vCPUs (Intel Xeon).", "r²SCAN single point with electric field gradients on a coarser k-mesh as a check (8 atoms, 1,536 k-points): 25 s on 4 vCPUs (Intel Xeon).", "r²SCAN single point (8 atoms, 9×9×9 k-mesh): 36 s on 4 vCPUs (Intel Xeon).", "Together these used 11 vCPU-minutes."]}}